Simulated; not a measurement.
{"formula": "RhIrSi", "space_group": "F-43m", "property": "optical response and colour of a metal", "method": {"name": "r²SCAN", "program": "dft", "known_error": "In our tests on 21 metals, its reflectance near 633 nm missed the measured one by 4 percentage points in the median, but by 19 to 28 in copper, TiN and AuAl₂, and in an earlier test by 38 in VN."}, "notes": ["The spectrum is that of independent particles, without local fields or spin–orbit coupling. The free electrons' damping isn't calculated, but taken as 0.1 eV. The transitions between bands are smeared by 0.1 eV, and their lifetimes, which would smooth peaks and dips, are left out.", "A reflectance is a flat surface's at normal incidence, and the colour is that of its mirror reflection in daylight. They and ε are means over polarisations. The film is free-standing and has that mean ε, and the sunlight is AM1.5G. The sphere is far smaller than the wavelength, and a value for a range is a mean over photon energy.", "The lowest plasmon is taken as the first energy at which ε₁ rises through zero with an ε₂ under 2, or under 5 if that zero is sharp. The strongest peak of energy loss can lie far higher. Over 8 eV ε₁ often grazes zero, so the plasmon can be many eV wide, and another zero could have counted. Its energy hasn't been tested against measurement."], "structure": {"cell": {"a": 5.592}, "sites": [["Rh", "4a", 0, 0, 0], ["Ir", "4b", 0.5, 0.5, 0.5], ["Si", "4c", 0.25, 0.25, 0.25]], "relaxed_in": "r²SCAN", "starting_structure": "a calculated one from the Alexandria database"}, "values": {"unscreened_plasma_energy_of_free_electrons_eV": 8.41, "lowest_plasmon_eV": 13.35, "interband_onset_eV": null, "reflectance_percent": {"450 nm": 53, "550 nm": 63, "633 nm": 67, "650 nm": 68}, "permittivity_at_633_nm": {"ε1": -10, "ε2": 11}, "interband_ε2": {"0.5 eV": 47, "0.75 eV": 29, "1 eV": 17, "1.25 eV": 11, "1.5 eV": 8.0, "2 eV": 11, "3 eV": 7.7, "5 eV": 10}, "plasmonic_quality_−ε1/ε2_at_633_nm": 0.89, "colour_CIELAB": {"L*": 83, "a*": 1, "b*": 8, "C*": 8}, "sunlight_absorbed_by_an_opaque_piece_percent": 25, "daylight_through_a_10_nm_film_percent": 35, "absorption_of_a_small_sphere_in_water_um2_per_um3": {"400 to 700 nm": 25, "700 to 1350 nm": 2.5}, "mean_interband_ε2_from_800_to_2500_nm": 21}, "ground_state": {"method": "r²SCAN", "program": "dft", "energy_above_hull_meV_per_atom": 30, "magnetic_order": "none"}, "notes_on_the_results": {"notes": ["The mean ε₁ first rises through zero at 3.48 eV, but with an ε₂ of 4.6 that is too damped to count as a plasmon. With such a loss a zero counts only if its width is under a fifth of its energy, and this one's width is 0.72 eV. The lowest zero that is sharp, or has little loss, is the plasmon at 13.35 eV.", "Up to 8 eV, the mean ε₂ of the transitions between bands has local peaks of 48 at 0.5 eV, 10 at 2.1 eV and 11 at 4.7 eV. It is already over 1 at 0.3 eV, the lowest energy that is looked at, so no onset is given. A clear window, in which it stays under 1 just above the plasmon, is looked for only where the plasmon lies under 5 eV.", "Between 0.5 and 5 eV, a small sphere of it in water absorbs with its most prominent peak at 3.32 eV, where its cross-section for each volume is 66 μm² per μm³ and ε is −2.1 + 5.0i. The sphere's plasmon needs ε₁ near −3.5 and a small ε₂."]}, "run_times": {"this_property": ["r²SCAN single point with independent-particle optics (3 atoms, 11×11×11 k-mesh, 45 bands, k·p interpolation between the k-points): 26 s on 4 vCPUs (AMD EPYC)."]}}